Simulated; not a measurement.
{"material": "amorphous SiO₂/largely crystalline HfO₂ with an oxide layer of 50% Dy and 50% Ra, at 3.6×10¹⁴ cations/cm²", "family": "thinner and thicker dipole layers between amorphous silica and largely crystalline hafnia", "design": {"dopant": "Ra", "codopant": "Dy", "share": 50, "cations": 4}, "added_cations_1e14_per_cm2": {"Dy": 1.81, "Ra": 1.81}, "method": "Learned potentials made this structure. NEP89 quenched the two films, and PET-MAD relaxed them, and then, with every mass set to 25 u, melted the middle of the stack at 5000 K, held it at 3200 K for 4.5 ps, cooled it to 1400 K in 9 ps and then to 100 K, and relaxed it. r²SCAN in our DFT code at 500 eV (PAW, Γ point, dipole correction) then relaxed it for up to 12 steps, towards 0.12 eV/Å. Atoms tagged 0 stayed where the potentials put them, and those tagged 2 moved as one body. The undoped stacks' and crystalline oxides' values were calculated beforehand in our DFT code, with the same PAW files. A threshold shift is the vacuum step of a blank, which is the same stack with a layer of HfO₂, less this stack's. The learned potential is poor for open 4f shells, so it melted Y in place of Dy, and only the DFT relaxation tells the two apart. There Dy is trivalent, with its 4f electrons held in the core, so their levels are left out of the gap. The blank's layer has as many cations as this one. What HSE06 adds to the blank is taken from a blank with eight. No cell was tested for whether bonds still join the silica to the hafnia.", "check_against_measurements": "At this dose the method failed its check. With La, Al and Y, mean shifts from the blank were 0.165 V off, where predicting no shift gives 0.166, though the three came out in the measured order. From the stack with no layer, which wasn't the check's zero, they were 0.05 V off. The measured values were interpolated or scaled from other doses, and the other elements and quantities are unchecked at this one. Measured with Dy alone, in other stacks: about −0.25 V from a 1 nm cap, of which an unknown share reached the interface (Van Elshocht et al., Journal of Vacuum Science and Technology B 27, 209, 2009). No measured shift was compared for Ra.", "limits": "There is no silicon channel, gate metal or fixed charge, and the layer was put at the interface by hand. The potentials have no explicit long-range electrostatics. PET-MAD's energies favour large dipoles more than r²SCAN's do, so it probably exaggerates differences between layers. The slab's free faces can set its gap. The melt's height is fixed by an assumed volume for each oxide, which the added thickness mostly repeats.", "note": "This is one small glass. Its step scatters from glass to glass by 0.6 to 1.2 V, depending on the layer, so only the mean of many is a prediction. A state's shares are as our DFT code divides it among the atoms, and another division would give other shares.", "caution": "Some of these results are doubtful; see the notes after them.", "zero_of_the_shifts": "The blank only adds HfO₂ to HfO₂, which should shift nothing, yet its vacuum step lies 0.21 ± 0.05 V from that of the stack with no layer, for an unknown cause. So the zero of these shifts is unsure by about that much, and those from the blank were mostly more negative than the measured ones.", "threshold_shift_of_all_cells_V": {"mean": -0.518, "standard_error": 0.079, "cells": 128, "mean_from_the_stack_with_no_layer": -0.305}, "r2SCAN": {"vacuum_step_hafnia_less_silica_eV": -1.574, "slab_gap_eV": 4.438, "highest_filled_state_shares": {"Si": 0.0, "O": 0.95, "Hf": 0.04, "Dy": 0.0, "Ra": 0.0}, "lowest_empty_state_shares": {"Si": 0.0, "O": 0.4, "Hf": 0.59, "Dy": 0.01, "Ra": 0.0}, "threshold_shift_V": 0.422, "largest_force_left_eV_per_angstrom": 0.258, "dopants": {"Dy": {"effective_coordination_number": 5.1, "oxygen_bond_angstrom": 2.272, "share_of_its_oxygens_on_Si": 0.36, "share_of_its_oxygens_on_Hf": 0.73}, "Ra": {"effective_coordination_number": 7.07, "oxygen_bond_angstrom": 2.884, "share_of_its_oxygens_on_Si": 0.4, "share_of_its_oxygens_on_Hf": 0.8}}, "Si_O_Si_bridges": 43, "oxygens_on_one_Si": 12, "O_O_bonds": 0}, "structure_from_the_learned_potentials": {"cell_angstrom": [10.5, 10.5, 28.0], "elements": "Si O O O O Si O Si O O O O O O O O Si O O O O Si Si O Si Si Si Si O O O O O O O O O Si O O O Si Si O O O Si O Si Si Si Si O O Si O O O O O O O Si Si O O Si Si O Si O O Hf O O O Hf O O Hf O Hf Hf Hf O O O Hf Hf Hf O O O O O O O O O O O Hf O Hf Hf O O O Hf Hf O Hf O Hf O O O O O Hf Hf O O O O O Hf O O O O Hf Hf O Hf O O O O O O O Hf Hf O O O O Dy Ra O Ra Dy", "tags": "111110011001101000000000011101110111111111001001100110110110101100000001212111111121211212121212122122221121111111212222212221112212211122221222111111111", "positions_angstrom": [[1.87, 9.216, 11.195], [7.106, 3.376, 13.245], [5.441, 9.76, 12.734], [2.533, 7.753, 10.913], [4.205, 0.251, 10.28], [8.188, 0.898, 6.753], [1.486, 5.811, 5.104], [3.442, 1.549, 15.48], [2.62, 4.843, 17.336], [5.612, 6.841, 7.1], [10.018, 4.666, 8.363], [9.205, 3.42, 11.448], [9.011, 2.241, 14.716], [2.063, 1.444, 7.724], [8.886, 9.274, 10.198], [3.98, 1.221, 5.775], [5.26, 0.381, 6.346], [0.76, 6.857, 7.419], [5.217, 0.581, 7.946], [10.128, 4.132, 5.857], [8.543, 2.496, 7.079], [6.962, 6.324, 7.899], [1.515, 7.2, 6.013], [6.756, 0.891, 5.941], [4.861, 9.972, 9.054], [2.798, 6.144, 10.784], [10.338, 2.261, 11.053], [4.005, 9.741, 13.514], [9.312, 0.175, 5.778], [5.584, 3.343, 10.503], [8.954, 5.193, 13.545], [4.395, 5.783, 10.684], [3.102, 7.544, 6.227], [7.466, 0.176, 14.88], [3.781, 3.163, 15.478], [1.825, 1.357, 15.497], [6.281, 9.386, 9.667], [7.484, 1.823, 14.211], [1.563, 10.189, 9.911], [0.056, 1.772, 9.466], [6.458, 5.488, 9.148], [6.975, 9.788, 13.523], [1.259, 4.335, 5.817], [4.125, 8.691, 8.361], [1.794, 5.677, 9.591], [7.865, 5.227, 7.033], [2.407, 1.551, 6.093], [2.251, 5.292, 12.067], [2.253, 3.726, 12.56], [0.943, 5.465, 8.24], [9.067, 4.085, 7.112], [7.748, 9.165, 9.049], [3.999, 0.785, 14.14], [0.387, 9.993, 7.643], [9.452, 9.79, 11.604], [0.37, 9.002, 11.898], [1.448, 0.438, 5.398], [8.425, 9.334, 12.776], [7.032, 1.012, 12.802], [7.754, 7.709, 8.332], [9.826, 0.873, 11.759], [8.077, 10.421, 8.098], [8.171, 4.339, 12.392], [5.818, 4.917, 10.503], [0.643, 8.482, 5.46], [5.111, 9.277, 6.021], [0.287, 9.986, 6.02], [4.492, 8.036, 6.905], [2.027, 2.975, 5.36], [0.948, 0.635, 8.644], [1.867, 4.512, 7.32], [3.845, 3.278, 12.749], [8.329, 9.662, 21.358], [6.321, 2.419, 15.264], [4.448, 9.655, 22.844], [5.446, 9.793, 18.884], [4.088, 0.755, 18.767], [8.297, 6.03, 19.26], [5.556, 3.079, 18.407], [0.101, 2.215, 15.97], [3.941, 8.596, 14.615], [3.957, 4.361, 18.749], [0.494, 0.9, 22.455], [1.973, 6.972, 17.757], [7.214, 0.913, 21.075], [3.828, 7.668, 17.163], [9.109, 7.072, 16.493], [5.745, 0.908, 22.468], [8.702, 5.374, 15.55], [3.086, 6.146, 21.364], [2.671, 9.997, 19.176], [1.639, 9.648, 22.882], [0.34, 6.011, 18.613], [4.448, 6.149, 22.846], [5.572, 5.733, 18.66], [1.64, 6.145, 22.882], [4.093, 0.889, 16.796], [6.893, 6.161, 22.896], [1.643, 2.646, 22.882], [3.202, 6.289, 19.308], [4.498, 4.405, 20.88], [0.496, 7.898, 22.459], [4.494, 0.903, 20.883], [0.495, 4.398, 22.458], [2.329, 4.98, 15.38], [1.512, 6.735, 15.789], [4.451, 2.657, 22.837], [8.254, 4.283, 17.234], [5.387, 4.013, 14.444], [9.393, 7.61, 18.494], [10.001, 0.468, 16.776], [5.09, 7.794, 18.666], [10.497, 4.3, 16.262], [10.0, 4.152, 18.483], [9.741, 0.912, 20.871], [3.136, 2.581, 19.272], [9.745, 7.906, 20.875], [4.498, 7.897, 20.886], [9.698, 9.661, 22.829], [5.745, 4.408, 22.47], [8.331, 6.161, 21.364], [6.7, 8.342, 14.359], [7.216, 7.909, 21.078], [6.894, 2.659, 22.89], [6.891, 9.659, 22.887], [8.84, 9.491, 19.101], [7.017, 4.363, 18.801], [4.14, 5.668, 14.812], [1.967, 0.898, 21.067], [9.699, 6.156, 22.837], [8.427, 2.915, 19.292], [8.329, 2.662, 21.359], [3.084, 9.649, 21.365], [0.659, 8.534, 17.96], [5.403, 7.386, 15.48], [6.388, 7.885, 17.169], [9.743, 4.41, 20.874], [1.972, 7.896, 21.074], [7.216, 4.415, 21.08], [1.968, 4.397, 21.069], [0.433, 2.463, 18.091], [9.702, 2.658, 22.831], [5.747, 7.905, 22.473], [3.084, 2.649, 21.36], [2.738, 9.795, 12.471], [6.626, 5.464, 15.269], [1.504, 3.783, 14.008], [1.315, 2.766, 11.594], [5.11, 1.623, 11.639], [7.301, 0.605, 17.442], [7.049, 5.246, 11.598], [0.032, 8.95, 14.952], [0.375, 0.21, 18.83]]}, "structure_after_r2SCAN": {"cell_angstrom": [10.5, 10.5, 28.0], "elements": "Si O O O O Si O Si O O O O O O O O Si O O O O Si Si O Si Si Si Si O O O O O O O O O Si O O O Si Si O O O Si O Si Si Si Si O O Si O O O O O O O Si Si O O Si Si O Si O O Hf O O O Hf O O Hf O Hf Hf Hf O O O Hf Hf Hf O O O O O O O O O O O Hf O Hf Hf O O O Hf Hf O Hf O Hf O O O O O Hf Hf O O O O O Hf O O O O Hf Hf O Hf O O O O O O O Hf Hf O O O O Dy Ra O Ra Dy", "tags": "111110011001101000000000011101110111111111001001100110110110101100000001212111111121211212121212122122221121111111212222212221112212211122221222111111111", "positions_angstrom": [[1.73, 9.159, 11.172], [6.756, 3.151, 13.072], [5.206, 9.659, 12.703], [2.441, 7.718, 10.896], [4.126, 0.236, 10.229], [8.188, 0.898, 6.753], [1.486, 5.811, 5.104], [2.977, 1.393, 15.45], [1.918, 4.455, 17.132], [5.612, 6.841, 7.1], [10.018, 4.666, 8.363], [8.96, 3.267, 11.354], [8.609, 2.082, 14.674], [2.063, 1.444, 7.724], [8.891, 9.218, 10.138], [3.98, 1.221, 5.775], [5.26, 0.381, 6.346], [0.76, 6.857, 7.419], [5.217, 0.581, 7.946], [10.128, 4.132, 5.857], [8.543, 2.496, 7.079], [6.962, 6.324, 7.899], [1.515, 7.2, 6.013], [6.756, 0.891, 5.941], [4.861, 9.972, 9.054], [2.731, 6.124, 10.78], [10.156, 2.182, 10.96], [3.776, 9.631, 13.482], [9.312, 0.175, 5.778], [5.415, 3.322, 10.375], [8.676, 4.891, 13.541], [4.322, 5.782, 10.666], [3.102, 7.544, 6.227], [7.115, -0.038, 14.765], [3.42, 2.983, 15.402], [1.354, 1.321, 15.453], [6.279, 9.408, 9.68], [7.149, 1.593, 14.111], [1.49, 10.176, 9.914], [-0.067, 1.712, 9.384], [6.419, 5.489, 9.132], [6.766, 9.606, 13.369], [1.259, 4.335, 5.817], [4.125, 8.691, 8.361], [1.762, 5.64, 9.588], [7.865, 5.227, 7.033], [2.407, 1.551, 6.093], [2.16, 5.242, 12.029], [2.038, 3.656, 12.428], [0.943, 5.465, 8.24], [9.067, 4.085, 7.112], [7.733, 9.164, 9.031], [3.652, 0.614, 14.187], [0.387, 9.993, 7.643], [9.366, 9.712, 11.574], [0.253, 8.902, 11.887], [1.448, 0.438, 5.398], [8.264, 9.222, 12.663], [6.872, 0.817, 12.646], [7.754, 7.709, 8.332], [9.72, 0.797, 11.706], [8.077, 10.421, 8.098], [7.909, 4.128, 12.336], [5.706, 4.886, 10.433], [0.643, 8.482, 5.46], [5.111, 9.277, 6.021], [0.287, 9.986, 6.02], [4.492, 8.036, 6.905], [2.027, 2.975, 5.36], [0.948, 0.635, 8.644], [1.867, 4.512, 7.32], [3.614, 3.137, 12.642], [7.345, 9.217, 21.268], [5.923, 2.169, 15.085], [3.464, 9.21, 22.754], [4.591, 9.392, 18.836], [3.209, 0.328, 18.705], [7.347, 5.638, 19.193], [4.696, 2.658, 18.371], [-0.445, 1.831, 16.074], [3.761, 8.386, 14.485], [3.08, 3.916, 18.657], [-0.49, 0.456, 22.365], [1.061, 6.491, 17.691], [6.23, 0.468, 20.984], [2.747, 7.506, 17.331], [8.363, 6.654, 16.454], [4.762, 0.463, 22.378], [8.247, 4.925, 15.524], [2.102, 5.701, 21.274], [1.748, 9.626, 19.09], [0.655, 9.203, 22.792], [-0.572, 5.564, 18.635], [3.464, 5.705, 22.755], [4.648, 5.333, 18.498], [0.657, 5.7, 22.792], [3.515, 0.649, 16.769], [5.91, 5.717, 22.806], [0.66, 2.202, 22.791], [2.211, 5.739, 19.247], [3.514, 3.96, 20.79], [-0.488, 7.454, 22.369], [3.51, 0.458, 20.793], [-0.488, 3.953, 22.368], [1.991, 4.845, 15.21], [0.794, 6.342, 15.659], [3.467, 2.212, 22.747], [7.435, 3.932, 17.156], [4.988, 3.754, 14.283], [8.522, 7.19, 18.458], [9.432, 0.056, 16.685], [4.209, 7.427, 18.532], [9.786, 3.865, 16.412], [9.113, 3.704, 18.508], [8.757, 0.468, 20.781], [2.23, 2.146, 19.182], [8.762, 7.462, 20.785], [3.515, 7.453, 20.796], [8.715, 9.217, 22.739], [4.761, 3.963, 22.38], [7.348, 5.716, 21.274], [6.572, 8.094, 14.13], [6.232, 7.465, 20.988], [5.91, 2.214, 22.8], [5.907, 9.214, 22.797], [7.928, 9.068, 18.996], [6.133, 3.985, 18.655], [3.79, 5.503, 14.656], [0.984, 0.453, 20.977], [8.716, 5.711, 22.747], [7.473, 2.488, 19.2], [7.346, 2.217, 21.269], [2.1, 9.204, 21.275], [-0.218, 8.073, 17.95], [5.209, 7.095, 15.131], [5.526, 7.536, 16.999], [8.759, 3.965, 20.784], [0.988, 7.452, 20.984], [6.232, 3.97, 20.989], [0.984, 3.953, 20.978], [-0.427, 2.009, 18.195], [8.718, 2.213, 22.741], [4.763, 7.46, 22.382], [2.1, 2.205, 21.27], [2.582, 9.77, 12.401], [6.237, 5.194, 15.009], [1.23, 3.69, 13.827], [1.128, 2.756, 11.417], [5.014, 1.604, 11.544], [6.45, 0.294, 17.335], [6.883, 5.15, 11.574], [-0.727, 8.504, 14.947], [-0.513, -0.261, 18.79]]}, "notes_on_the_results": {"known_limit": "Where our DFT code holds a lanthanide's 4f shell in the core, it uses pslibrary's PAW files with an added f projector. That projector was set by agreement with VASP, so a repeat in VASP isn't wholly independent. "}, "run_times": ["melt and quench of 2 cells with the learned potential PET-MAD, 64 runs (153 atoms): 2,595 to 5,361 s each on 4 vCPUs (AMD EPYC, Intel Xeon).", "r²SCAN relaxation in our DFT code, 128 runs (153 atoms): 208 to 2,687 s each on 16 vCPUs (AMD EPYC, Intel Xeon).", "HSE06 single point in our DFT code, 4 runs (153 atoms): 413 to 945 s each on 16 vCPUs (AMD EPYC, Intel Xeon)."]}